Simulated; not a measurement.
{"formula": "Mg3WN4", "space_group": "Pmn2_1", "property": "point defect", "of": {"defect": "W on N's site", "site": ["N", "2a", 0, 0.8271, 0.1378]}, "method": {"name": "HSE06 supercell at one k-point, with the atoms held where r²SCAN left them after a search in PBEsol, and corrected for its size", "program": "VASP 6.6.1, with our DFT code for the band gap and the permittivities, our DFT code for the search for higher spins, and pydefect 0.10.1 for the correction", "known_error": "This sort of defect wasn't checked systematically, but donors' levels deeper than 0.1 eV were 0.3 eV from measured ones on average, and anion vacancies' 0.5 eV."}, "notes": ["The remaining notes are on the crystal's structure and ground state.", "The gap in r²SCAN is typically 20 to 30% too narrow, by our tests."], "caution": "Some of these results are doubtful; see the notes after them.", "structure": {"cell": {"a": 6.734, "b": 5.821, "c": 5.243}, "sites": [["Mg", "2a", 0, 0.1622, 0], ["Mg", "4b", 0.2477, 0.3312, 0.4994], ["W", "2a", 0, 0.8295, 0.4911], ["N", "2a", 0, 0.1361, 0.5978], ["N", "2a", 0, 0.8271, 0.1378], ["N", "4b", 0.2308, 0.6772, 0.5986]], "relaxed_in": "r²SCAN", "starting_structure": "a calculated one from the Open Quantum Materials Database"}, "values": {"host_band_gap_eV": 4.83, "stable_charges": [2, 1, -1, -2, -3], "further_charges_may_be_stable": true, "transition_levels": [{"charges": "+2/+1", "above_valence_band_eV": 2.5, "below_conduction_band_eV": 2.33}, {"charges": "+1/-1", "above_valence_band_eV": 3.32, "below_conduction_band_eV": 1.51}, {"charges": "-1/-2", "above_valence_band_eV": 4.07, "below_conduction_band_eV": 0.76}, {"charges": "-2/-3", "above_valence_band_eV": 4.77, "below_conduction_band_eV": 0.06}]}, "ground_state": {"method": "r²SCAN", "program": "our DFT code", "energy_above_hull_meV_per_atom": 0, "magnetic_order": "none"}, "notes_on_the_results": {"notes": ["Charges from +2 to −3 were calculated, in a supercell of 64 atoms whose images lie 10.3 Å apart. There, at one mean-value k-point, away from Γ, VASP relaxed 26 defect structures with PBEsol, and then, with r²SCAN, the best at each charge that the defect held. A relaxation stops, often at its first step in the second functional, once it is predicted to gain under 4 meV more in the first or 8 meV in the second, and that gain is counted. One that runs out of steps may have up to 50 meV left. The size correction (after Kumagai and Oba) uses a static permittivity of 8.0 to 9.9 by axis. Of three sites it is on the one that is lowest at a charge of +1, by 0.78 and 1.66 eV in PBEsol. Its other charges were started only there, and on another site its levels may differ.", "VASP then ran HSE06 on six of the defect's structures and on the perfect cell, with the atoms held. Those are the states that were stable in r²SCAN or might become so, with any other spin that lay lowest in PBEsol but that neither of the two could hold, and the hybrid hasn't tested any other charge. The valence-band top is the perfect cell's highest level, moved by r²SCAN's step from its k-point to the true top, and the gap of 4.8 eV is HSE06's by our DFT code. These values leave out spin–orbit coupling, which narrows the ground state's gap by 0.06 eV.", "As the Fermi level rises through the gap, the defect's charge seems to go from +2 to +1, then −1, then −2, then −3. (+2/+1) lies 2.50 eV above the valence-band top and 2.33 eV below the conduction-band bottom. (+1/−1) lies 3.32 eV above the valence-band top and 1.51 eV below the conduction-band bottom. It takes more than one electron at once (negative U), and there the charge 0 lies 0.12 eV higher. (−1/−2) lies 4.07 eV above the valence-band top and 0.76 eV below the conduction-band bottom. (−2/−3) lies 4.77 eV above the valence-band top and 0.06 eV below the conduction-band bottom.", "At a charge of +1, with two unpaired electrons and 75% of the atoms' spin on one W, it has 4 N at 2.31 to 2.63 Å, 1 W at 2.44 Å and 1 Mg at 2.63 Å, where N had 1 W at 1.85 Å and 3 Mg at 2.07 Å (of which 2 Mg are now 2.92 Å away), and lies 1.4 Å off the site, and one Mg atom has moved 1.8 Å away from the defect's site. At a charge of +2, with one unpaired electron and 77% of the atoms' spin on one W, it has 4 N at 2.14 to 2.61 Å, 1 W at 2.46 Å and 1 Mg at 2.61 Å, where N had 1 W at 1.85 Å and 3 Mg at 2.07 Å (of which 2 Mg are now 3.07 Å away), and lies 1.6 Å off the site, and one Mg atom has moved 1.9 Å away from the defect's site. At a charge of −1, with two unpaired electrons and 70% of the atoms' spin on one W, it has 2 N at 2.07 Å, 1 W at 2.43 Å and 1 Mg at 2.51 Å, where N had 1 W at 1.85 Å and 3 Mg at 2.07 Å (of which 2 Mg are now 2.55 to 3.09 Å away), and lies 1.4 Å off the site, and 2 Mg atoms have moved 0.6 to 0.7 Å away from the defect's site. At a charge of −2, with one unpaired electron and 78% of the atoms' spin on one W, it has 2 N at 2.09 Å, 1 W at 2.39 Å and 2 Mg at 2.49 Å, where N had 1 W at 1.85 Å and 3 Mg at 2.07 Å (of which 1 Mg is now 3.02 Å away), and lies 1.4 Å off the site. At a charge of −3, it has 2 N at 2.11 Å, 1 W at 2.34 Å and 2 Mg at 2.48 Å, where N had 1 W at 1.85 Å and 3 Mg at 2.07 Å (of which 1 Mg is now 2.93 Å away), and lies 1.4 Å off the site.", "Where a closed shell's last filled and first empty orbitals lay close in energy and were at least partly localised, our DFT code relaxed it in r²SCAN both without spin and as a triplet. For the charge of −3, where they lay 0.90 eV apart, the triplet lies 0.34 eV higher than the closed shell. Our DFT code then ran HSE06 on both spins, each held at its own structure in r²SCAN. In HSE06 the triplet at −3 is 0.34 eV higher than the closed shell. At the closed shell's structure instead, the triplet lies 0.63 eV higher than the closed shell. No state with opposed spins and no net moment was sought.", "At a charge of −1, HSE06 leaves a force of 0.8 eV/Å, net of any in the perfect cell, on an atom, so that state might gain up to some tenths of an eV by relaxing.", "Where this defect's charge is +2, +1, −2 or −3, an atom has left its site, or a carrier lies some way off, so the defect has no clear centre. The size correction's point charge is then put at whichever of several places, among the defect's parts, makes the correction largest. One point charge describes so extended a defect only roughly, so those energies and their levels are less sure.", "Where W has a partly filled d or f shell, its levels are less sure, since its structures and spins come from semilocal functionals, and a hybrid too can misplace such a shell. That near the conduction-band bottom, and at so high a charge, (−2/−3) may not lie in the gap at all, given the error of the correction for the cell's size.", "Each charge's spin was chosen at a k-point that splits degenerate levels, and in PBEsol unless another came close there or a triplet was run as above, so a higher one may be the true one. Only the nearest neighbours are listed, so longer bonds may be left out.", "The study in r²SCAN has these doubts, which the hybrid hasn't tested. A separate search, for the crystal's doping limits, found this defect lower, with a formation energy at the valence-band top of −0.24 eV at a charge of +7, −0.68 eV at +6, 0.02 eV at +5, 0.52 eV at +4 and 1.03 eV at +3, though perhaps on another site. So a stable charge or a level may be missing or wrong here.", "In the study in r²SCAN, the last electron at a charge of −3 is bound hardly more deeply, if at all, than one that traps itself in the perfect crystal, which gains 0.37 eV with its self-interaction avoided. So it may belong or pass to the host, and that charge may not be stable. HSE06 often makes so wide a gap too narrow, by a few tenths of an eV or, in the widest, by over 2 eV, so levels may lie further from one edge or both than is given, and one just inside the true gap may be missed."]}, "run_times": {"this_property": ["Our DFT code, r²SCAN single point (16 atoms, 48 k-points): 9 s on 4 vCPUs (Intel Xeon 6975P-C).", "Our DFT code, HSE06 single point with band energies (16 atoms, 36 k-points, bands at 8 k-points): 68 s on 16 vCPUs (AMD EPYC).", "Our DFT code, r²SCAN single point with band energies (16 atoms, 108 k-points, bands at 4 k-points): 16 s on 4 vCPUs (Intel Xeon 6975P-C).", "Our DFT code, r²SCAN DFPT Γ-point phonons, permittivity and Born charges with their ground state (16 atoms, 48 k-points, further k-points of its own for the field's response): 95 s on 4 vCPUs (Intel Xeon Platinum 8488C).", "pydefect, finite-size charge corrections, 37 runs: 1 to 4 s each on 4 vCPUs, summing to 95 s.", "Our DFT code, r²SCAN relaxation of a supercell's atoms, to compare its spins, 2 runs (64 atoms, 1 k-point): 64 s (3 steps) and 3.2 min (spin-polarised, 4 steps) on 4 vCPUs (Intel Xeon).", "Our DFT code, HSE06 single point of a supercell, to compare its spins, 3 runs (64 atoms, 1 k-point): from 91 s to 4.2 min (spin-polarised) on 4 vCPUs (Intel Xeon), summing to 9.3 min.", "Its runs, timed or not, include those on the perfect crystal, and the semilocal search for the defect's structures."]}}